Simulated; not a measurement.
{"series": "the passivants of one S vacancy (at S42, a vacancy of S) in a stack of h-BN on monolayer MoS₂, by the passivant", "what_changes": "the passivant", "about": "These values are gathered from the members' own records, and the series may have further members that aren't given here. A pair of members is compared in the methods that have both. The methods disagree on it if two put it in opposite orders, each by more than any stated margin, and it's otherwise too close to tell if one is within that margin. Signs are counted likewise. A percentage is null where the mean size is within the margin. Agreement between methods doesn't show that they're right.", "quantities": [{"quantity": "the binding energy against the free atoms or radicals, in eV, with the Fermi level at mid-gap in monolayer MoS₂", "methods_and_checks": ["Plane-wave PAW DFT, with waves that fade out about a cutoff of 510 eV and end at 561, the one k-point (¼, ¼, ¼) and 0.01 eV of Gaussian smearing. The meta-GGA r²SCAN and the screened hybrid HSE06 each relaxed all the atoms, at a fixed lattice. In this stack r²SCAN has rVV10 and HSE06 has D3(BJ), and the others have no dispersion. In the model that corrects for periodic images, the sheet has its bulk crystal's permittivities over one layer's spacing, and a further 0.6 Å of vacuum, with smoothed edges, parts it from the insulator on each side. That width was fitted to the far atoms' potentials in 58 charged states of such stacks with glasses, and in five with h-BN. The learned potential PET-MAD proposed the forms. Each defect is in its lowest held charge, and a group such as OH is whole unless a note says otherwise. A layer's band edges are calculated apart, in the same functional on a k-mesh, and lined up by the potential at its inner atoms. They are the bulk material's, and lack a thin layer's confinement, though a monolayer's are those of the lone sheet. A crystal's have r²SCAN's shift from spin–orbit coupling, which nothing else has, and a glass's lie in the tails of its bands. Against 10 measured activation energies of H₂'s reaction with dangling bonds and of the H's loss, with zero-point terms, HSE06 was 0.35 eV off on average (16% of their size). That missed our marks, but beat predicting no change between like cases. The others' mean misses were: HISS 0.36 eV (17%), r²SCAN 0.39 eV (18%). At the Si and Ge of a channel, its barriers counted from H₂ in the gas were on average 0.33 eV too low (21%), and its energies to free an H atom 0.48 eV too high (18%). Some of the measured barriers count from H₂ dissolved in the oxide, which could move that first error by 0.1 eV (6%) either way. Those are all in Si, SiGe, SiC or SiO₂, and no other material's, passivant's or step's energy was checked. r²SCAN's anharmonic X–H stretches were on average 2.6% from 12 measured ones, some of them on free surfaces. That failed our check, as it did no better between like cases than predicting no change. Against 10 measured levels of dangling bonds at Si and SiC under SiO₂, HSE06 was 0.58 eV off on average (28% of the gap). That failed our check, as it did no better between like cases than predicting no change. On Si its +1/0 levels were on average 0.31 eV too low (28%), and its 0/−1 levels 0.13 eV too high (12%). On SiC those of a C adatom over a second-layer C, which may not be the measured centre, were 2.01 eV too high (62%). Against 46 measured levels of main-group defects in bulk crystals, placed in the middle of such stacks' channels, HSE06 gave a value for 43, and was 0.13 eV off on average (7% of the gap). That missed our marks, but beat predicting no change between like cases. Against 24 measured levels of transition metals placed likewise, HSE06 was 0.18 eV off on average (13% of the gap). That passed our check. Against 9 measured levels in insulators, which are less surely assigned, HSE06 gave a value for 7, and was 0.54 eV off on average (8% of the insulator's calculated gap), mostly too low. That missed our marks, but beat predicting no change between like cases. Against 36 measured valence offsets at insulators, HSE06 was 0.73 eV off on average (36% of their size), mostly too low. That missed our marks, but beat predicting no change between like cases. HSE06's isotropic hyperfine couplings were a median of 22% from 9 measured ones. That missed our marks, but beat predicting no change between like cases."], "members": [{"member": "F", "note": "At mid-gap HSE06 has the charge 0 when bare, and +1 with the passivant. Bare: In charge −1 the atoms ended in different forms in HSE06 and r²SCAN, so part of their difference is one of structure. Bare: In HSE06's charge +1, 0 and −1 the whole sheet has slid along the film, as only so small a cell allows. That is in its energy. With the passivant: In HSE06's charge +1, 0 and −1 the whole sheet has slid along the film, as only so small a cell allows. That is in its energy.", "HSE06": 4.44, "HISS": 4.47, "r²SCAN": 4.71}, {"member": "H", "note": "Bare: In charge −1 the atoms ended in different forms in HSE06 and r²SCAN, so part of their difference is one of structure. Bare: In HSE06's charge +1, 0 and −1 the whole sheet has slid along the film, as only so small a cell allows. That is in its energy. With the passivant: In HSE06's charge +1, 0, −1 and −2 the whole sheet has slid along the film, as only so small a cell allows. That is in its energy.", "HSE06": 2.81, "HISS": 2.87, "r²SCAN": 2.7}], "agreement": {"margin": 0.05, "all methods": {"on_each_member's_sign": {"agree": 2, "disagree": 0}, "on_each_pair's_order": {"agree": 1, "disagree": 0}}, "HISS against HSE06": {"on_each_member's_sign": {"agree": 2, "disagree": 0}, "on_each_pair's_order": {"agree": 1, "disagree": 0}, "mean_difference": 0.045, "mean_absolute_difference_as_percent_of_the_mean_size": 1.2, "mean_absolute_difference_in_changes_between_members_as_percent_of_their_mean_size": 1.8}, "r²SCAN against HSE06": {"on_each_member's_sign": {"agree": 2, "disagree": 0}, "on_each_pair's_order": {"agree": 1, "disagree": 0}, "mean_difference": 0.08, "mean_absolute_difference_as_percent_of_the_mean_size": 5.2, "mean_absolute_difference_in_changes_between_members_as_percent_of_their_mean_size": 23.3}}}, {"quantity": "the energy that passivation takes up, in eV, with atoms exchanged with their elements and the Fermi level at mid-gap in monolayer MoS₂", "methods_and_checks": ["Plane-wave PAW DFT, with waves that fade out about a cutoff of 510 eV and end at 561, the one k-point (¼, ¼, ¼) and 0.01 eV of Gaussian smearing. The meta-GGA r²SCAN and the screened hybrid HSE06 each relaxed all the atoms, at a fixed lattice. In this stack r²SCAN has rVV10 and HSE06 has D3(BJ), and the others have no dispersion. In the model that corrects for periodic images, the sheet has its bulk crystal's permittivities over one layer's spacing, and a further 0.6 Å of vacuum, with smoothed edges, parts it from the insulator on each side. That width was fitted to the far atoms' potentials in 58 charged states of such stacks with glasses, and in five with h-BN. The learned potential PET-MAD proposed the forms. Each defect is in its lowest held charge, and a group such as OH is whole unless a note says otherwise. A layer's band edges are calculated apart, in the same functional on a k-mesh, and lined up by the potential at its inner atoms. They are the bulk material's, and lack a thin layer's confinement, though a monolayer's are those of the lone sheet. A crystal's have r²SCAN's shift from spin–orbit coupling, which nothing else has, and a glass's lie in the tails of its bands. Against 10 measured activation energies of H₂'s reaction with dangling bonds and of the H's loss, with zero-point terms, HSE06 was 0.35 eV off on average (16% of their size). That missed our marks, but beat predicting no change between like cases. The others' mean misses were: HISS 0.36 eV (17%), r²SCAN 0.39 eV (18%). At the Si and Ge of a channel, its barriers counted from H₂ in the gas were on average 0.33 eV too low (21%), and its energies to free an H atom 0.48 eV too high (18%). Some of the measured barriers count from H₂ dissolved in the oxide, which could move that first error by 0.1 eV (6%) either way. Those are all in Si, SiGe, SiC or SiO₂, and no other material's, passivant's or step's energy was checked. r²SCAN's anharmonic X–H stretches were on average 2.6% from 12 measured ones, some of them on free surfaces. That failed our check, as it did no better between like cases than predicting no change. Against 10 measured levels of dangling bonds at Si and SiC under SiO₂, HSE06 was 0.58 eV off on average (28% of the gap). That failed our check, as it did no better between like cases than predicting no change. On Si its +1/0 levels were on average 0.31 eV too low (28%), and its 0/−1 levels 0.13 eV too high (12%). On SiC those of a C adatom over a second-layer C, which may not be the measured centre, were 2.01 eV too high (62%). Against 46 measured levels of main-group defects in bulk crystals, placed in the middle of such stacks' channels, HSE06 gave a value for 43, and was 0.13 eV off on average (7% of the gap). That missed our marks, but beat predicting no change between like cases. Against 24 measured levels of transition metals placed likewise, HSE06 was 0.18 eV off on average (13% of the gap). That passed our check. Against 9 measured levels in insulators, which are less surely assigned, HSE06 gave a value for 7, and was 0.54 eV off on average (8% of the insulator's calculated gap), mostly too low. That missed our marks, but beat predicting no change between like cases. Against 36 measured valence offsets at insulators, HSE06 was 0.73 eV off on average (36% of their size), mostly too low. That missed our marks, but beat predicting no change between like cases. HSE06's isotropic hyperfine couplings were a median of 22% from 9 measured ones. That missed our marks, but beat predicting no change between like cases."], "members": [{"member": "F", "note": "At mid-gap HSE06 has the charge 0 when bare, and +1 with the passivant. Bare: In charge −1 the atoms ended in different forms in HSE06 and r²SCAN, so part of their difference is one of structure. Bare: In HSE06's charge +1, 0 and −1 the whole sheet has slid along the film, as only so small a cell allows. That is in its energy. With the passivant: In HSE06's charge +1, 0 and −1 the whole sheet has slid along the film, as only so small a cell allows. That is in its energy.", "HSE06": -3.66, "HISS": -3.82, "r²SCAN": -3.85}, {"member": "H", "note": "Bare: In charge −1 the atoms ended in different forms in HSE06 and r²SCAN, so part of their difference is one of structure. Bare: In HSE06's charge +1, 0 and −1 the whole sheet has slid along the film, as only so small a cell allows. That is in its energy. With the passivant: In HSE06's charge +1, 0, −1 and −2 the whole sheet has slid along the film, as only so small a cell allows. That is in its energy.", "HSE06": -0.54, "HISS": -0.6, "r²SCAN": -0.36}], "agreement": {"margin": 0.05, "all methods": {"on_each_member's_sign": {"agree": 2, "disagree": 0}, "on_each_pair's_order": {"agree": 1, "disagree": 0}}, "HISS against HSE06": {"on_each_member's_sign": {"agree": 2, "disagree": 0}, "on_each_pair's_order": {"agree": 1, "disagree": 0}, "mean_difference": -0.11, "mean_absolute_difference_as_percent_of_the_mean_size": 5.2, "mean_absolute_difference_in_changes_between_members_as_percent_of_their_mean_size": 3.2}, "r²SCAN against HSE06": {"on_each_member's_sign": {"agree": 2, "disagree": 0}, "on_each_pair's_order": {"agree": 1, "disagree": 0}, "mean_difference": -0.005, "mean_absolute_difference_as_percent_of_the_mean_size": 8.8, "mean_absolute_difference_in_changes_between_members_as_percent_of_their_mean_size": 11.9}}}, {"quantity": "the level +1/0 with the passivant, in eV over the valence edge of monolayer MoS₂", "methods_and_checks": ["Plane-wave PAW DFT, with waves that fade out about a cutoff of 510 eV and end at 561, the one k-point (¼, ¼, ¼) and 0.01 eV of Gaussian smearing. The meta-GGA r²SCAN and the screened hybrid HSE06 each relaxed all the atoms, at a fixed lattice. In this stack r²SCAN has rVV10 and HSE06 has D3(BJ), and the others have no dispersion. In the model that corrects for periodic images, the sheet has its bulk crystal's permittivities over one layer's spacing, and a further 0.6 Å of vacuum, with smoothed edges, parts it from the insulator on each side. That width was fitted to the far atoms' potentials in 58 charged states of such stacks with glasses, and in five with h-BN. The learned potential PET-MAD proposed the forms. Each defect is in its lowest held charge, and a group such as OH is whole unless a note says otherwise. A layer's band edges are calculated apart, in the same functional on a k-mesh, and lined up by the potential at its inner atoms. They are the bulk material's, and lack a thin layer's confinement, though a monolayer's are those of the lone sheet. A crystal's have r²SCAN's shift from spin–orbit coupling, which nothing else has, and a glass's lie in the tails of its bands. Against 10 measured activation energies of H₂'s reaction with dangling bonds and of the H's loss, with zero-point terms, HSE06 was 0.35 eV off on average (16% of their size). That missed our marks, but beat predicting no change between like cases. The others' mean misses were: HISS 0.36 eV (17%), r²SCAN 0.39 eV (18%). At the Si and Ge of a channel, its barriers counted from H₂ in the gas were on average 0.33 eV too low (21%), and its energies to free an H atom 0.48 eV too high (18%). Some of the measured barriers count from H₂ dissolved in the oxide, which could move that first error by 0.1 eV (6%) either way. Those are all in Si, SiGe, SiC or SiO₂, and no other material's, passivant's or step's energy was checked. r²SCAN's anharmonic X–H stretches were on average 2.6% from 12 measured ones, some of them on free surfaces. That failed our check, as it did no better between like cases than predicting no change. Against 10 measured levels of dangling bonds at Si and SiC under SiO₂, HSE06 was 0.58 eV off on average (28% of the gap). That failed our check, as it did no better between like cases than predicting no change. On Si its +1/0 levels were on average 0.31 eV too low (28%), and its 0/−1 levels 0.13 eV too high (12%). On SiC those of a C adatom over a second-layer C, which may not be the measured centre, were 2.01 eV too high (62%). Against 46 measured levels of main-group defects in bulk crystals, placed in the middle of such stacks' channels, HSE06 gave a value for 43, and was 0.13 eV off on average (7% of the gap). That missed our marks, but beat predicting no change between like cases. Against 24 measured levels of transition metals placed likewise, HSE06 was 0.18 eV off on average (13% of the gap). That passed our check. Against 9 measured levels in insulators, which are less surely assigned, HSE06 gave a value for 7, and was 0.54 eV off on average (8% of the insulator's calculated gap), mostly too low. That missed our marks, but beat predicting no change between like cases. Against 36 measured valence offsets at insulators, HSE06 was 0.73 eV off on average (36% of their size), mostly too low. That missed our marks, but beat predicting no change between like cases. HSE06's isotropic hyperfine couplings were a median of 22% from 9 measured ones. That missed our marks, but beat predicting no change between like cases."], "members": [{"member": "F", "note": "Bare: In charge −1 the atoms ended in different forms in HSE06 and r²SCAN, so part of their difference is one of structure. Bare: In HSE06's charge +1, 0 and −1 the whole sheet has slid along the film, as only so small a cell allows. That is in its energy. With the passivant: In HSE06's charge +1, 0 and −1 the whole sheet has slid along the film, as only so small a cell allows. That is in its energy.", "HSE06": 1.18, "HISS": 1.11, "TASK": 1.09, "r²SCAN": 1.07}, {"member": "H", "note": "Bare: In charge −1 the atoms ended in different forms in HSE06 and r²SCAN, so part of their difference is one of structure. Bare: In HSE06's charge +1, 0 and −1 the whole sheet has slid along the film, as only so small a cell allows. That is in its energy. With the passivant: In HSE06's charge +1, 0, −1 and −2 the whole sheet has slid along the film, as only so small a cell allows. That is in its energy.", "HSE06": 0.75, "HISS": 0.66, "TASK": 0.59, "r²SCAN": 0.6}], "agreement": {"margin": 0.05, "HISS against HSE06": {"on_each_member's_sign": {"agree": 2, "disagree": 0}, "on_each_pair's_order": {"agree": 1, "disagree": 0}, "mean_difference": -0.08, "mean_absolute_difference_as_percent_of_the_mean_size": 8.3, "mean_absolute_difference_in_changes_between_members_as_percent_of_their_mean_size": 4.7}, "TASK against HSE06": {"on_each_member's_sign": {"agree": 2, "disagree": 0}, "on_each_pair's_order": {"agree": 1, "disagree": 0}, "mean_difference": -0.125, "mean_absolute_difference_as_percent_of_the_mean_size": 13.0, "mean_absolute_difference_in_changes_between_members_as_percent_of_their_mean_size": 16.3}, "r²SCAN against HSE06": {"on_each_member's_sign": {"agree": 2, "disagree": 0}, "on_each_pair's_order": {"agree": 1, "disagree": 0}, "mean_difference": -0.13, "mean_absolute_difference_as_percent_of_the_mean_size": 13.5, "mean_absolute_difference_in_changes_between_members_as_percent_of_their_mean_size": 9.3}}}, {"quantity": "the level 0/−1 with the passivant, in eV over the valence edge of monolayer MoS₂", "methods_and_checks": ["Plane-wave PAW DFT, with waves that fade out about a cutoff of 510 eV and end at 561, the one k-point (¼, ¼, ¼) and 0.01 eV of Gaussian smearing. The meta-GGA r²SCAN and the screened hybrid HSE06 each relaxed all the atoms, at a fixed lattice. In this stack r²SCAN has rVV10 and HSE06 has D3(BJ), and the others have no dispersion. In the model that corrects for periodic images, the sheet has its bulk crystal's permittivities over one layer's spacing, and a further 0.6 Å of vacuum, with smoothed edges, parts it from the insulator on each side. That width was fitted to the far atoms' potentials in 58 charged states of such stacks with glasses, and in five with h-BN. The learned potential PET-MAD proposed the forms. Each defect is in its lowest held charge, and a group such as OH is whole unless a note says otherwise. A layer's band edges are calculated apart, in the same functional on a k-mesh, and lined up by the potential at its inner atoms. They are the bulk material's, and lack a thin layer's confinement, though a monolayer's are those of the lone sheet. A crystal's have r²SCAN's shift from spin–orbit coupling, which nothing else has, and a glass's lie in the tails of its bands. Against 10 measured activation energies of H₂'s reaction with dangling bonds and of the H's loss, with zero-point terms, HSE06 was 0.35 eV off on average (16% of their size). That missed our marks, but beat predicting no change between like cases. The others' mean misses were: HISS 0.36 eV (17%), r²SCAN 0.39 eV (18%). At the Si and Ge of a channel, its barriers counted from H₂ in the gas were on average 0.33 eV too low (21%), and its energies to free an H atom 0.48 eV too high (18%). Some of the measured barriers count from H₂ dissolved in the oxide, which could move that first error by 0.1 eV (6%) either way. Those are all in Si, SiGe, SiC or SiO₂, and no other material's, passivant's or step's energy was checked. r²SCAN's anharmonic X–H stretches were on average 2.6% from 12 measured ones, some of them on free surfaces. That failed our check, as it did no better between like cases than predicting no change. Against 10 measured levels of dangling bonds at Si and SiC under SiO₂, HSE06 was 0.58 eV off on average (28% of the gap). That failed our check, as it did no better between like cases than predicting no change. On Si its +1/0 levels were on average 0.31 eV too low (28%), and its 0/−1 levels 0.13 eV too high (12%). On SiC those of a C adatom over a second-layer C, which may not be the measured centre, were 2.01 eV too high (62%). Against 46 measured levels of main-group defects in bulk crystals, placed in the middle of such stacks' channels, HSE06 gave a value for 43, and was 0.13 eV off on average (7% of the gap). That missed our marks, but beat predicting no change between like cases. Against 24 measured levels of transition metals placed likewise, HSE06 was 0.18 eV off on average (13% of the gap). That passed our check. Against 9 measured levels in insulators, which are less surely assigned, HSE06 gave a value for 7, and was 0.54 eV off on average (8% of the insulator's calculated gap), mostly too low. That missed our marks, but beat predicting no change between like cases. Against 36 measured valence offsets at insulators, HSE06 was 0.73 eV off on average (36% of their size), mostly too low. That missed our marks, but beat predicting no change between like cases. HSE06's isotropic hyperfine couplings were a median of 22% from 9 measured ones. That missed our marks, but beat predicting no change between like cases."], "members": [{"member": "F", "note": "Bare: In charge −1 the atoms ended in different forms in HSE06 and r²SCAN, so part of their difference is one of structure. Bare: In HSE06's charge +1, 0 and −1 the whole sheet has slid along the film, as only so small a cell allows. That is in its energy. With the passivant: In HSE06's charge +1, 0 and −1 the whole sheet has slid along the film, as only so small a cell allows. That is in its energy.", "HSE06": 2.08, "HISS": 2.21, "TASK": 1.92, "r²SCAN": 1.81}, {"member": "H", "note": "Bare: In charge −1 the atoms ended in different forms in HSE06 and r²SCAN, so part of their difference is one of structure. Bare: In HSE06's charge +1, 0 and −1 the whole sheet has slid along the film, as only so small a cell allows. That is in its energy. With the passivant: In HSE06's charge +1, 0, −1 and −2 the whole sheet has slid along the film, as only so small a cell allows. That is in its energy.", "HSE06": 1.41, "HISS": 1.3, "TASK": 1.28, "r²SCAN": 1.24}], "agreement": {"margin": 0.05, "HISS against HSE06": {"on_each_member's_sign": {"agree": 2, "disagree": 0}, "on_each_pair's_order": {"agree": 1, "disagree": 0}, "mean_difference": 0.01, "mean_absolute_difference_as_percent_of_the_mean_size": 6.9, "mean_absolute_difference_in_changes_between_members_as_percent_of_their_mean_size": 35.8}, "TASK against HSE06": {"on_each_member's_sign": {"agree": 2, "disagree": 0}, "on_each_pair's_order": {"agree": 1, "disagree": 0}, "mean_difference": -0.145, "mean_absolute_difference_as_percent_of_the_mean_size": 8.3, "mean_absolute_difference_in_changes_between_members_as_percent_of_their_mean_size": 4.5}, "r²SCAN against HSE06": {"on_each_member's_sign": {"agree": 2, "disagree": 0}, "on_each_pair's_order": {"agree": 1, "disagree": 0}, "mean_difference": -0.22, "mean_absolute_difference_as_percent_of_the_mean_size": 12.6, "mean_absolute_difference_in_changes_between_members_as_percent_of_their_mean_size": 14.9}}}]}